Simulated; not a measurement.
{"formula": "Sr2IrN", "space_group": "I-42d", "property": "Bader charges", "method": {"name": "r²SCAN+rVV10, with Bader's analysis of the density", "program": "our DFT code", "known_error": "In our tests on over 100 crystals, our DFT code's and VASP's mean charges of an element differed by 0.01 e in the median, and by about 0.3 e at most, in perchlorates, where our DFT code's match a calculation with all the electrons."}, "notes": ["A Bader charge is not an oxidation state: in a salt it's usually smaller, and in an alloy it also counts how the atoms share the space.", "Our own script averages the atoms' charges, and gives any maximum of the density on a bond between two like atoms of a non-metal or metalloid to those atoms.", "Electrons between the atoms, as in an electride, count as an atom's unless the density has a maximum there.", "The values leave out spin–orbit coupling."], "caution": "The crystal's structure or ground state is in some doubt; see the notes after the results.", "structure": {"cell": {"a": 10.594, "c": 3.776}, "sites": [["Sr", "8d", 0.4517, 0.25, 0.125], ["Ir", "4a", 0, 0, 0], ["N", "4b", 0, 0, 0.5]], "relaxed_in": "r²SCAN+rVV10", "starting_structure": "a calculated one from the Open Quantum Materials Database"}, "values": {"mean_charges_e": {"Sr": 1.09, "Ir": -0.84, "N": -1.34}, "mean_basin_volumes_Å3": {"Sr": 27.7, "Ir": 37.3, "N": 13.2}}, "ground_state": {"method": "r²SCAN+rVV10", "program": "our DFT code", "energy_above_hull_meV_per_atom": 35, "magnetic_order": "none"}, "notes_on_the_results": {"notes": ["The remaining notes are on the crystal's structure and ground state.", "Another structure of this formula, one from Alexandria in space group P4/mmm, lies 28 meV per atom below the crystal."]}, "run_times": {"this_property": ["Our DFT code, r²SCAN+rVV10 single point with Bader charges (8 atoms, 648 k-points): 36 s on 4 vCPUs (AMD EPYC)."]}}